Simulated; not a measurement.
{"formula": "La2MgTiO6", "space_group": "P2_1/c", "property": "the electronic and static permittivities, Born charges and optical vibrations at Γ", "method": {"name": "the dielectric response, starting from the crystal as relaxed in r²SCAN+D3", "program": "our DFT code", "run_in": "r²SCAN+D3", "as_run": ["Our DFT code calculated the response to a field and the vibrations at Γ by perturbation theory in r²SCAN+D3, for the relaxed crystal."], "by_quantity": ["birefringence: r²SCAN+D3, of the electrons alone, at long wavelengths; in size", "refractive index: r²SCAN+D3, of the electrons alone, at long wavelengths"], "in_general": "Perturbation theory gives the electronic permittivity and, except in most magnets, the Born charges. Where it can't take the ground state's functional, another stands in. Harmonic vibrations give the ions' part. Against measurements, r²SCAN's electronic permittivity was typically 5% off (HSE06's 2%), at worst 31% high or 66% low, and the top frequency 3%. Across 120 crystals, r²SCAN's static permittivity was typically 4% off below 20, and 21% above. Our DFT code gives the electrons' response and force constants. A repeat uses VASP. Our own scripts take slopes where runs give only forces or Berry phases, impose symmetry and sum rules, find the modes, and apply Gonze and Lee's formulas."}, "notes": ["Our DFT code calculated the response to a field and the vibrations at Γ by perturbation theory in r²SCAN+D3, for the relaxed crystal."], "structure": {"cell": {"a": 5.542, "b": 5.561, "c": 9.591, "beta": 125.22}, "sites": [["La", "4e", 0.2559, 0.0307, 0.7495], ["Mg", "2a", 0, 0, 0], ["Ti", "2d", 0.5, 0, 0.5], ["O", "4e", 0.1801, 0.0159, 0.2566], ["O", "4e", 0.2634, 0.7098, 0.0399], ["O", "4e", 0.3322, 0.2215, 0.0414]], "relaxed_in": "r²SCAN+D3", "starting_structure": "a measured one from the Crystallography Open Database"}, "values": {"electronic_permittivity": 4.82, "static_permittivity": 30.8, "refractive_index": 2.196, "birefringence": 0.033, "lowest_optical_vibration_at_Γ_in_cm⁻¹": 85, "highest_vibration_at_Γ_without_the_longitudinal_shift_in_cm⁻¹": 723, "highest_vibration_at_Γ_with_the_longitudinal_shift_in_cm⁻¹": 723}, "notes_on_the_results": {"notes": ["Electronic permittivity ε∞, with the ions held: 4.79 along b, and from 4.77 to 4.91 in the plane of a and c, with a mean of 4.82. Well below the gap and above the vibrations, the mean gives a refractive index of 2.196, and the birefringence is 0.033.", "Born charges in e, as means over directions: La +4.28, Mg +2.42, Ti +5.09, O1 −2.69 (principal values −3.42, −2.57 and −2.08), O2 −2.66 (principal values −3.32, −2.38 and −2.29), O3 −2.68 (principal values −3.48, −2.39 and −2.18).", "Static permittivity, with the ions free and the cell held: 32.5 along b, and from 28.9 to 30.9 in the plane of a and c, with a mean of 30.8. Of the 26.0 that the ions add to the mean, 6.32 comes from the vibration at 160 cm⁻¹ (kinetic energy 50% O, 35% La and 11% Ti), 5.37 from that at 163 cm⁻¹ (56% O and 31% La) and 5.03 from that at 174 cm⁻¹ (51% O, 32% La and 12% Ti). The lowest vibration that adds 0.1 or more is at 101 cm⁻¹ (89% La), and adds 0.24. The polar vibrations' mean frequency, weighted by what each adds and taken over inverse squares, is 189 cm⁻¹.", "Optical vibrations at Γ, without the longitudinal shift, run from 85 to 723 cm⁻¹, and number 57. The lowest one's kinetic energy is 85% La and 15% O, and the highest one's 100% O. With the field that a long polar wave brings, the polar vibrations reach 694 cm⁻¹ at most, so the highest frequency is still the 723 of one that isn't polar."]}, "run_times": {"this_calculation": ["Our DFT code, r²SCAN+D3 DFPT Γ-point phonons, permittivity and Born charges with their ground state (20 atoms, 36 k-points, 144-point k-mesh for the field's response in a reduced basis): 19 min on 16 vCPUs (Intel Xeon)."]}}